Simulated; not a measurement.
{"formula": "C4H4N4O2Zn", "space_group": "P2_1/c", "property": "spin–orbit splittings at the band edges", "method": {"name": "r²SCAN with spin–orbit coupling", "program": "dft", "known_error": "In our tests on 11 semiconductors with no atom heavier than tellurium, r²SCAN's split-off energies were typically 5% under the measured ones (in Carrier and Wei, arXiv:cond-mat/0403409), while its gaps are usually too narrow, and its spin splittings have had only one test against measurement (Sakano et al., arXiv:1205.3005)."}, "notes": ["The bands, and so the gap, were made self-consistent with spin–orbit coupling, with no atom moved.", "The crystal has an inversion, which with time reversal keeps every level twofold, so no band's spins are split.", "Coordinates of k are in the reciprocal axes of the conventional cell.", "The remaining notes are on the crystal's structure and ground state.", "The gap in r²SCAN+rVV10 is typically 20 to 30% too narrow, by our tests."], "caution": "The crystal's structure or ground state is in some doubt; see the notes after the results.", "structure": {"cell": {"a": 6.6, "b": 10.367, "c": 8.742, "beta": 100.56}, "sites": [["Zn", "4e", 0.2321, 0.2462, 0.2786], ["C", "4e", 0.0238, 0.5153, 0.7754], ["C", "4e", 0.1745, 0.5742, 0.9024], ["C", "4e", 0.3583, 0.6276, 0.8385], ["C", "4e", 0.4756, 0.1804, 0.5371], ["O", "4e", 0.3114, 0.2259, 0.5716], ["O", "4e", 0.4945, 0.1747, 0.3959], ["N", "4e", 0.0287, 0.1048, 0.2223], ["N", "4e", 0.132, 0.0779, 0.812], ["N", "4e", 0.1283, 0.6145, 0.4015], ["N", "4e", 0.224, 0.506, 0.4217], ["H", "4e", 0.1022, 0.6527, 0.956], ["H", "4e", 0.2252, 0.5027, 0.9926], ["H", "4e", 0.3103, 0.7039, 0.7534], ["H", "4e", 0.428, 0.5527, 0.7762]], "relaxed_in": "r²SCAN+rVV10", "starting_structure": "a measured one from the Crystallography Open Database"}, "values": {"r²SCAN_gap_without_the_coupling_eV": 5.28, "r²SCAN_gap_with_the_coupling_eV": 5.28, "valence_top_at": "zone-boundary point k = (0.5, 0, 0)", "conduction_bottom_at": "near k = (0.54, 0, −0.42)", "valence_spin_splitting_meV": 0, "valence_spin_splitting_coefficient_α_eV_Å": 0, "conduction_spin_splitting_meV": 0, "conduction_spin_splitting_coefficient_α_eV_Å": 0}, "ground_state": {"method": "r²SCAN+rVV10", "program": "dft", "energy_above_hull_meV_per_atom": 202, "magnetic_order": "none"}, "notes_on_the_results": {"notes": ["Without the coupling, neither edge is a threefold level that lies clear of the other bands, so no split-off energy is given.", "The remaining notes are on the crystal's structure and ground state.", "Its volume ends 5% smaller than in the measured structure from which it began."]}, "run_times": {"this_property": ["r²SCAN single point, 2 runs (60 atoms): 7 s (20 k-points) and 16 s (72 k-points) on 16 vCPUs (AMD EPYC).", "r²SCAN single point with band energies, 2 runs (60 atoms, 20 k-points): 11 s (bands at 15 k-points) and 33 s (bands at 76 k-points) on 16 vCPUs (AMD EPYC).", "r²SCAN+SOC single point with band energies (60 atoms, 20 k-points, with a search for the band edges over many further k-points): 38 s on 16 vCPUs (AMD EPYC).", "Together these used 28 vCPU-minutes."]}}